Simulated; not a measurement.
{"material": "amorphous In₃₅Sn₃₅Mg₃₀ oxide", "family": "amorphous oxide semiconductors", "design": {"base": "In", "second": "Mg", "second_percent": 30, "third": "Sn", "third_percent": 35, "fourth": null, "fourth_percent": 0}, "nominal_atomic_percent": {"In": 13.86, "Mg": 11.88, "O": 60.4, "Sn": 13.86}, "method": "The learned potential PET-MAD-S 1.6 cooled 6 melts of about 101 atoms (starting temperature 3500 to 3900 K) at 77 to 260 K/ps, with its pressure corrected to DFT's, to 45% of their starting temperature, and then to 300 K in a few ps. r²SCAN+rVV10 then relaxed each glass's atoms and volume at 0 K. Springs kept the hot anions from pairing. So fast a quench leaves more disorder than a real glass has, and the composition may really crystallise or unmix. VASP then calculated the cells in r²SCAN+rVV10 at one k-point, without spin. A cell counts as relaxed if no force is over 0.15 eV/Å. A learned potential proposes how the ions follow a strain or a field, and directions in which it slides are pinned. That can leave one cell's modulus a fifth too high. The moduli are Voigt's averages, an upper bound. Neighbours are counted within 1.32 times the cation's usual distance to its three nearest anions, and their means are over the cations. The mean bond length averages each kind of bond's median. The formation energy is from the elements' crystals and molecules, whose runs had their own cutoff and k-meshes, with no correction. The electrons' responses are plain r²SCAN's. ε∞ is from our DFT code, by perturbation theory on a 3×3×3 mesh, with the cells as VASP had relaxed them. The ions' part of κ is VASP's, with Born charges from a finite field at one k-point. The spectrum is VASP's, of independent electrons on a 3×3×3 mesh, with the empty bands raised by HSE06's shift. Tauc's line is fitted where α is 30,000 to 200,000 per cm, and no gap is given where it ends well below the cells' lowest transitions. The index is at 633 nm, from our DFT code's ε∞, with that spectrum's dispersion.", "check_against_measurements": {"summary": "Against measurements on dense films and bulk glasses of oxides and oxynitrides, this method's mean error, and its root-mean-square error in a change, were: density 1% low and 5% (45 cases); Young's modulus 18% low and 21% (29 cases); index 1% high and 3% (34 cases); dielectric constant κ 3% low and 37% (76 cases); Tauc gap 13% low and 23% (31 cases, and 1 with no value). Over amorphous materials of all sorts, they were 1% high and 2% for 50 bond lengths, and 1% high and 13% for 53 coordination numbers. No formation energy or thermal conductivity was compared. Those cases had ε∞ from VASP's finite field at one k-point, so the index and κ with our DFT code's ε∞ haven't been compared with measurements.", "properties": {"density": {"bar": "met", "least_change_taken_as_resolved": "12%"}, "Young's modulus": {"bar": "missed, with an error in a change of 21% (23% among films), against a bar of 11% and 64% for predicting no change", "least_change_taken_as_resolved": "26%"}, "refractive index": {"bar": "missed, with an error in a change of 4.1% among films, against a bar of 3.5% and 19% for predicting no change", "least_change_taken_as_resolved": "7%"}, "dielectric constant κ": {"bar": "missed, with an error in a change of 37% (45% among films), against a bar of 15% and 90% for predicting no change", "least_change_taken_as_resolved": "57%"}, "mean bond length": {"bar": "missed, with an error in a change of 2.7% among films, against a bar of 2% and 22% for predicting no change", "least_change_taken_as_resolved": "4%"}, "mean coordination number": {"bar": "missed, with an error in a change of 13% (15% among films), against a bar of 10% and 69% for predicting no change", "least_change_taken_as_resolved": "17%"}}}, "density_g_per_cm3": {"mean": 5.935, "standard_error": 0.028, "cells": 6}, "youngs_modulus_gpa": {"mean": 122.646, "standard_error": 5.786, "cells": 6}, "refractive_index": {"mean": 2.041, "standard_error": 0.007, "cells": 4}, "static_dielectric_constant": {"mean": 13.66, "standard_error": 0.193, "cells": 4}, "mean_coordination": {"mean": 5.575, "standard_error": 0.049, "cells": 6}, "mean_bond_length_angstrom": {"mean": 2.097, "standard_error": 0.004, "cells": 6}, "formation_energy_ev_per_atom": {"mean": -2.053, "standard_error": 0.007, "cells": 6}, "reuss_lower_bound_on_youngs_modulus_gpa": 115.852, "neighbours": {"In": {"O": {"number": 5.81, "median_distance_angstrom": 2.173}}, "Mg": {"O": {"number": 5.042, "median_distance_angstrom": 2.039}}, "O": {"In": {"number": 1.333, "median_distance_angstrom": 2.173}, "Mg": {"number": 0.992, "median_distance_angstrom": 2.039}, "Sn": {"number": 1.331, "median_distance_angstrom": 2.062}}, "Sn": {"O": {"number": 5.798, "median_distance_angstrom": 2.062}}}, "notes_on_the_results": {"remarks": ["2 of the 6 melts showed Bragg peaks at first, and ended amorphous only when cooled again, faster.", "HSE06's highest filled and lowest empty levels at Γ, which may be a defect's, lie 2.54, 2.46, 2.58, 2.83 eV apart in the cells. It puts the six levels on each side of the gap 1.09 eV further apart, on average, than r²SCAN does.", "No Tauc gap is given, since the fitted line ends below the cells' lowest transitions.", "The cells' own indices are 2.049, 2.056, 2.029, 2.029, and those cells' mean density is 5.906 g/cm³."]}, "run_times": ["r²SCAN response to a field in our DFT code, 4 runs (101 atoms): 27 to 35 s each on one H100."]}